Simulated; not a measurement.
{"formula": "La2ZnSi", "space_group": "Imm2", "property": "electric field gradients and quadrupole couplings", "method": {"name": "r²SCAN", "program": "dft", "known_error": "In our tests on 74 crystals, 83 quadrupole couplings of various elements lay typically 10% from the measured ones, and within 25% four times in five, though small ones can be far off."}, "notes": ["The gradients are for atoms at rest. Vzz is the tensor's principal value of largest size. A coupling is the size of eQVzz/h, for the isotope's tabulated quadrupole moment Q (Stone, IAEA, INDC(NDS)-0833, 2021). A site's number counts its element's sites in the structure's order."], "caution": "Some of these results are doubtful; see the notes after them.", "values": {"sites": {"La1": {"Vzz_1e21_V_per_m2": -12.1, "asymmetry": 0.65, "Vzz_axis": "along a", "isotope": "139La", "quadrupole_coupling_size_MHz": 60.3, "highest_NQR_line_MHz": 12.4}, "La2": {"Vzz_1e21_V_per_m2": 15.6, "asymmetry": 0.94, "Vzz_axis": "along c", "isotope": "139La", "quadrupole_coupling_size_MHz": 77.6, "highest_NQR_line_MHz": 15.0}, "Zn": {"Vzz_1e21_V_per_m2": -1.03, "asymmetry": 0.37, "isotope": "67Zn", "quadrupole_coupling_size_MHz": 3.05, "highest_NQR_line_MHz": 0.891}, "Si": {"Vzz_1e21_V_per_m2": -2.23, "asymmetry": 0.82}}}, "structure": {"cell": {"a": 3.987, "b": 4.725, "c": 10.571}, "sites": [["La", "2a", 0, 0, 0], ["La", "2b", 0, 0.5, 0.2175], ["Zn", "2a", 0, 0, 0.4305], ["Si", "2b", 0, 0.5, 0.7852]], "relaxed_in": "r²SCAN", "starting_structure": "a calculated one from the Alexandria database"}, "ground_state": {"method": "r²SCAN", "program": "dft", "energy_above_hull_meV_per_atom": 61, "magnetic_order": "none"}, "notes_on_the_results": {"notes": ["At Zn and Si, a coarser mesh of k-points may change the gradient by up to a quarter, or by 0.04 × 10²¹ V/m² where it is small.", "Where the asymmetry is near 1, Vzz's sign and axis say little.", "The remaining notes are on the crystal's structure and ground state.", "Another structure of this formula, one from Alexandria in space group P2_1/m, lies 47 meV per atom below the crystal."]}, "run_times": {"this_property": ["r²SCAN single point with electric field gradients, 2 runs (4 atoms): 19 s (3,969 k-points) and 47 s (10,368 k-points) on 16 vCPUs (Intel Xeon)."]}}